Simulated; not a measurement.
{"formula": "CaRh6SiSb3", "space_group": "P-6m2", "property": "electric field gradients and quadrupole couplings", "method": {"name": "r²SCAN", "program": "dft", "known_error": "In our tests on 74 crystals, 83 quadrupole couplings of various elements lay typically 10% from the measured ones, and within 25% four times in five, though small ones can be far off."}, "notes": ["The gradients are for atoms at rest. Vzz is the tensor's principal value of largest size. A coupling is the size of eQVzz/h, for the isotope's tabulated quadrupole moment Q (Stone, IAEA, INDC(NDS)-0833, 2021). A site's number counts its element's sites in the structure's order.", "Spin–orbit coupling is left out, which can move the gradients at and beside Sb. In our tests it moved some heavy elements' by next to nothing, and Bi's in Bi₂Se₃ by over half."], "caution": "Some of these results are doubtful; see the notes after them.", "values": {"sites": {"Ca": {"Vzz_1e21_V_per_m2": -0.76, "asymmetry": 0.0, "isotope": "43Ca", "quadrupole_coupling_size_MHz": 0.749, "highest_NQR_line_MHz": 0.16}, "Rh1": {"Vzz_1e21_V_per_m2": 2.06, "asymmetry": 0.86}, "Rh2": {"Vzz_1e21_V_per_m2": -2.13, "asymmetry": 0.46}, "Si": {"Vzz_1e21_V_per_m2": -0.45, "asymmetry": 0.0}, "Sb": {"Vzz_1e21_V_per_m2": 11.9, "asymmetry": 0.84, "Vzz_axis": "at right angles to c", "isotope": "121Sb", "quadrupole_coupling_size_MHz": 157, "highest_NQR_line_MHz": 42.5}}}, "structure": {"cell": {"a": 7.466, "c": 3.887}, "sites": [["Ca", "1a", 0, 0, 0], ["Rh", "3j", 0.5256, 0.4744, 0], ["Rh", "3k", 0.21, 0.79, 0.5], ["Si", "1c", "1/3", "2/3", 0], ["Sb", "3k", 0.811, 0.189, 0.5]], "relaxed_in": "r²SCAN", "starting_structure": "a calculated one from the Open Quantum Materials Database"}, "ground_state": {"method": "r²SCAN", "program": "dft", "energy_above_hull_meV_per_atom": 0, "magnetic_order": "none"}, "notes_on_the_results": {"notes": ["By Löwdin's projections, Sb's p orbital along the axis of Vzz holds 1.06 electrons, and the two across it 1.15 each on average. These counts move charge from anions to cations, so they compare only between sites with like neighbours, and to about 0.03 electron. In our tests an imbalance of under 0.2 electron followed the gradient poorly.", "At Ca, Rh1, Rh2 and Si, a coarser mesh of k-points may change the gradient by up to a quarter, or by 0.04 × 10²¹ V/m² where it is small.", "Where the asymmetry is near 1, Vzz's sign and axis say little."]}, "run_times": {"this_property": ["r²SCAN single point with electric field gradients (11 atoms, 1,296 k-points): 18 s on 16 vCPUs (AMD EPYC).", "r²SCAN single point with electric field gradients (11 atoms, 637 k-points): 23 s on 4 vCPUs (AMD EPYC).", "r²SCAN single point (11 atoms, 637 k-points): 51 s on 4 vCPUs (AMD EPYC).", "Together these used 9.7 vCPU-minutes."]}}